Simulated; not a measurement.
{"formula": "Au6SnSb2", "space_group": "Fdd2", "property": "Bader charges", "method": {"name": "r²SCAN, with Bader's analysis of the density", "program": "our DFT code", "known_error": "In our tests on over 100 crystals, our DFT code's and VASP's mean charges of an element differed by 0.01 e in the median, and by about 0.3 e at most, in perchlorates, where our DFT code's match a calculation with all the electrons."}, "notes": ["Sites are numbered by element in the order of the structure's list, and are given only where an element's atoms differ by 0.05 e or more.", "A Bader charge is not an oxidation state: in a salt it's usually smaller, and in an alloy it also counts how the atoms share the space.", "Our own script averages the atoms' charges, and gives any maximum of the density on a bond between two like atoms of a non-metal or metalloid to those atoms.", "Electrons between the atoms, as in an electride, count as an atom's unless the density has a maximum there.", "The values leave out spin–orbit coupling."], "structure": {"cell": {"a": 12.511, "b": 17.987, "c": 7.014}, "sites": [["Au", "16b", 0.0312, 0.0933, 0], ["Au", "16b", 0.0688, 0.1616, 0.3569], ["Au", "16b", 0.1009, 0.0385, 0.6384], ["Sn", "8a", 0, 0, 0.3044], ["Sb", "16b", 0.0058, 0.3066, 0.2189]], "relaxed_in": "r²SCAN", "starting_structure": "a calculated one from the Alexandria database"}, "values": {"mean_charges_e": {"Au": -0.33, "Sn": 0.83, "Sb": 0.58}, "charges_of_unlike_sites_e": {"Au1": -0.37, "Au2": -0.33, "Au3": -0.31}, "mean_basin_volumes_Å3": {"Au": 22.3, "Sn": 19.2, "Sb": 22.0}}, "ground_state": {"method": "r²SCAN", "program": "our DFT code", "energy_above_hull_meV_per_atom": 69, "magnetic_order": "none"}, "run_times": {"this_property": ["Our DFT code, r²SCAN single point with Bader charges (18 atoms, 240 k-points): 64 s on 16 vCPUs (Intel Xeon)."]}}